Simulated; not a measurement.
{"formula": "C4H6N8O8", "space_group": "P2_1", "property": "orbital make-up of the electronic states", "method": {"name": "r²SCAN+rVV10, with Löwdin's projections of the states", "program": "our DFT code", "known_error": "In our tests on 61 crystals, our DFT code and VASP agreed within 0.05 eV on a centre and 1 point on a share nine times in ten, but another choice of orbitals often changes a share by 10 to 60% of itself, and typically moves a centre by 0.1 eV, or by 0.3 for an early metal's d and 0.7 for a metal's p."}, "notes": ["Our DFT code projects the states on free atoms' orbitals, made orthogonal by Löwdin's method, and our own script averages over energy, so counts and shares are approximate.", "A shell's centre is the mean energy of the middle 80% of its filled states, over all its element's atoms, and its marks are the means around their 10% and 90% points. Its count includes its share of the bonds, so a formally empty shell has one too.", "What a shell has below the lowest energy that is counted, as in the 2s bands of N, O and F, is left out, so its count can be short.", "Energies are from the valence-band top, and states are counted down to −12 eV. A shell may have gaps between its marks, so its centre is a mean and needn't be a level. Weight in a distant band can pull a mark far out, and the centre too.", "The shares of the highest filled and the lowest empty state are means over any states that are degenerate with them. Those within 0.3 eV can differ, since a flatter band nearby can outweigh that state.", "The rest of the states lies in shells that aren't named, such as most elements' outer s, or in no orbital, as between the atoms.", "The remaining notes are on the crystal's structure and ground state.", "In a crystal of molecules, the gap in r²SCAN+rVV10 was typically 35 to 45% narrower than by G₀W₀ in our tests."], "values": {"filled_shells": {"C 2p": {"electrons_per_atom": 2.6, "centre_eV": -5.99, "lower_mark_eV": -9.6, "upper_mark_eV": -3.3}, "H 1s": {"electrons_per_atom": 0.6, "centre_eV": -5.27, "lower_mark_eV": -9.2, "upper_mark_eV": -0.7}, "O 2p": {"electrons_per_atom": 4.4, "centre_eV": -2.78, "lower_mark_eV": -7.8, "upper_mark_eV": -0.5}, "N 2p": {"electrons_per_atom": 2.4, "centre_eV": -5.48, "lower_mark_eV": -9.1, "upper_mark_eV": -0.5}}, "shares_within_0.3_eV_of_the_valence_band_top_percent": {"O 2p": 54, "N 2p": 31, "H 1s": 7, "C 2p": 6, "the rest": 3}, "shares_within_0.3_eV_of_the_conduction_band_bottom_percent": {"O 2p": 47, "N 2p": 46, "H 1s": 1, "C 2p": 1, "the rest": 5}, "shares_of_the_highest_filled_state_percent": {"O 2p": 55, "N 2p": 28, "H 1s": 7, "C 2p": 7, "the rest": 3}, "shares_of_the_lowest_empty_state_percent": {"O 2p": 47, "N 2p": 45, "H 1s": 3, "C 2p": 1, "the rest": 5}}, "structure": {"cell": {"a": 8.512, "b": 6.987, "c": 8.381, "beta": 103.17}, "sites": [["C", "2a", 0.0286, 0, 0.2761], ["C", "2a", 0.1724, 0.2393, 0.7752], ["C", "2a", 0.2488, 0.421, 0.8664], ["C", "2a", 0.3815, 0.3391, 0.6444], ["H", "2a", 0.0569, 0.0931, 0.3833], ["H", "2a", 0.1308, 0.9942, 0.2181], ["H", "2a", 0.1589, 0.1217, 0.856], ["H", "2a", 0.2984, 0.4008, 0.9969], ["H", "2a", 0.3313, 0.4087, 0.5278], ["H", "2a", 0.5042, 0.2913, 0.6498], ["O", "2a", 0.0261, 0.2708, 0.0633], ["O", "2a", 0.0631, 0.5138, 0.3818], ["O", "2a", 0.2087, 0.6871, 0.086], ["O", "2a", 0.2349, 0.7509, 0.4387], ["O", "2a", 0.2842, 0.8847, 0.7734], ["O", "2a", 0.3802, 0.072, 0.2111], ["O", "2a", 0.4788, 0.9761, 0.6631], ["O", "2a", 0.4933, 0.1339, 0.0079], ["N", "2a", 0.0179, 0.3091, 0.6821], ["N", "2a", 0.1015, 0.6832, 0.3817], ["N", "2a", 0.1001, 0.6775, 0.9631], ["N", "2a", 0.1179, 0.5583, 0.8403], ["N", "2a", 0.2783, 0.1807, 0.6702], ["N", "2a", 0.3547, 0.0013, 0.7078], ["N", "2a", 0.3743, 0.4671, 0.781], ["N", "2a", 0.4907, 0.0612, 0.1406]], "relaxed_in": "r²SCAN+rVV10", "starting_structure": "a measured one from the Crystallography Open Database"}, "ground_state": {"method": "r²SCAN+rVV10", "program": "our DFT code", "energy_above_hull_meV_per_atom": 721, "magnetic_order": "none"}, "notes_on_the_results": {"notes": ["The remaining notes are on the crystal's structure and ground state.", "Its volume ends 8% smaller and its cell's c ends 7% shorter than in the measured structure from which it began. The calculation leaves out thermal and zero-point expansion."]}, "run_times": {"this_property": ["Our DFT code, r²SCAN+rVV10 single point with density of states (52 atoms, 36 k-points, 392-point k-mesh for the density of states): 4.4 min on 16 vCPUs (Intel Xeon)."]}}